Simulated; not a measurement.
{"formula": "NaBiMgBr6", "space_group": "P-31c", "property": "effective masses", "method": {"name": "r²SCAN+rVV10 without spin–orbit coupling or phonons, as the bare bands' conductivity masses, averaged over each edge's carriers at 300 K", "program": "The DFT code and BoltzTraP2 26.3.1", "known_error": "Without spin–orbit coupling, masses in compounds of Tl, Pb, Bi, Po or At can be far off, and in our tests on two lead chalcogenides were about four times the measured ones or more."}, "notes": ["A carrier's mass is the harmonic mean over directions.", "The distance to the next band is the least at one k-point, among the states within 0.1 eV of the edge.", "Spin–orbit coupling on its heavy atoms can change the masses markedly.", "Coordinates of k are in the reciprocal axes of the conventional cell.", "The remaining notes are on the crystal's structure and ground state.", "Without spin–orbit coupling, the gap in r²SCAN+rVV10 of a compound of Pb, Bi or Po can be far wider than the real one, as it is in PbTe and Bi₂Te₃.", "With spin–orbit coupling a gap in r²SCAN+rVV10 is usually too narrow, so it needn't be nearer the real one than the gap without."], "caution": "Some of these results are doubtful; see the notes after them.", "values": {"electron_mass_mₑ": 1.1, "electron_masses_by_direction_mₑ": {"in the ab plane": 0.76, "along c": 6.5}, "electron_density_of_states_mass_mₑ": 1.6, "effective_density_of_conduction_states_at_300_K_per_cm3": 4.9e+19, "conduction_bottom_at": "Γ", "distance_to_the_next_conduction_band_eV": 0.0, "hole_mass_mₑ": 2.8, "hole_masses_by_direction_mₑ": {"in the ab plane": 2.3, "along c": 6.0}, "hole_density_of_states_mass_mₑ": 8.7, "effective_density_of_valence_states_at_300_K_per_cm3": 6.5e+20, "valence_top_at": "near k = (0.3, −0.15, 0.03)", "distance_to_the_next_valence_band_eV": 0.0}, "structure": {"cell": {"a": 7.017, "c": 12.821}, "sites": [["Na", "2b", 0, 0, 0], ["Bi", "2c", "1/3", "2/3", 0.25], ["Mg", "2d", "2/3", "1/3", 0.25], ["Br", "12i", 0.0212, 0.3618, 0.6274]], "relaxed_in": "r²SCAN+rVV10", "starting_structure": "a calculated one from the Alexandria database"}, "ground_state": {"method": "r²SCAN+rVV10", "program": "dft", "energy_above_hull_meV_per_atom": 12, "magnetic_order": "none"}, "notes_on_the_results": {"notes": ["With spin–orbit coupling the conduction bottom is at H, so the electrons' masses may differ from these."]}, "run_times": {"this_property": ["r²SCAN+rVV10 single point with band energies, 5 runs (18 atoms, 32 k-points): from 9 s (bands at 74 k-points) to 64 s (bands at 320 k-points) on 16 vCPUs, summing to 2.1 min.", "r²SCAN+rVV10 single point with band energies (18 atoms, 32 k-points, bands at 1 k-point): 22 s on 4 vCPUs (Intel Xeon).", "BoltzTraP2, band interpolation and Boltzmann transport (18 atoms, 12 bands, 193 irreducible k-points): 5 s on 4 vCPUs (AMD EPYC).", "Together these used 36 vCPU-minutes."]}}